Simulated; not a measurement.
{"formula": "TaNb2Al2", "space_group": "P4/mbm", "property": "electric field gradients and quadrupole couplings", "method": {"name": "r²SCAN", "program": "dft", "known_error": "In our tests on 74 crystals, 83 quadrupole couplings of various elements lay typically 10% from the measured ones, and within 25% four times in five, though small ones can be far off."}, "notes": ["The gradients are for atoms at rest. Vzz is the tensor's principal value of largest size. A coupling is the size of eQVzz/h, for the isotope's tabulated quadrupole moment Q (Stone, IAEA, INDC(NDS)-0833, 2021).", "Spin–orbit coupling is left out, which can move the gradients at and beside Ta. In our tests it moved some heavy elements' by next to nothing, and Bi's in Bi₂Se₃ by over half."], "caution": "Some of these results are doubtful; see the notes after them.", "values": {"sites": {"Ta": {"Vzz_1e21_V_per_m2": 4.0, "asymmetry": 0.0, "isotope": "181Ta", "quadrupole_coupling_size_MHz": 306, "highest_NQR_line_MHz": 65.7}, "Nb": {"Vzz_1e21_V_per_m2": -3.08, "asymmetry": 0.95, "isotope": "93Nb", "quadrupole_coupling_size_MHz": 23.8, "highest_NQR_line_MHz": 3.66}, "Al": {"Vzz_1e21_V_per_m2": 1.0, "asymmetry": 0.49, "Vzz_axis": "along c", "isotope": "27Al", "quadrupole_coupling_size_MHz": 3.54, "highest_NQR_line_MHz": 1.02}}}, "structure": {"cell": {"a": 6.98, "c": 3.483}, "sites": [["Ta", "2a", 0, 0, 0], ["Nb", "4h", 0.1748, 0.6748, 0.5], ["Al", "4g", 0.3744, 0.8744, 0]], "relaxed_in": "r²SCAN", "starting_structure": "a calculated one from the Open Quantum Materials Database"}, "ground_state": {"method": "r²SCAN", "program": "dft", "energy_above_hull_meV_per_atom": 11, "magnetic_order": "none"}, "notes_on_the_results": {"notes": ["By Löwdin's projections, Al's p orbital along the axis of Vzz holds 0.78 electrons, and the two across it 0.82 each on average. These counts move charge from anions to cations, so they compare only between sites with like neighbours, and to about 0.03 electron. In our tests an imbalance of under 0.2 electron followed the gradient poorly.", "At Ta and Nb, a coarser mesh of k-points may change the gradient by up to a quarter, or by 0.04 × 10²¹ V/m² where it is small.", "Where the asymmetry is near 1, Vzz's sign and axis say little."]}, "run_times": {"this_property": ["r²SCAN single point with electric field gradients (10 atoms, 2,352 k-points): 9 s on 16 vCPUs (AMD EPYC).", "r²SCAN single point with electric field gradients (10 atoms, 1,078 k-points): 20 s on 4 vCPUs (AMD EPYC).", "r²SCAN single point (10 atoms, 504 k-points): 17 s on 4 vCPUs (AMD EPYC).", "Together these used 4.9 vCPU-minutes."]}}